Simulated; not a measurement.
{"title": "Oxidant's insertion, on α-cristobalite SiO₂(101) with 4.9 single silanols per nm²: first ZrCp(NMe₂)₃ binds at O–H and loses NMe₂ as HNMe₂; and in this step O₃ enters a C–H bond of the grafted group's NMe₂", "sort": "oxidant's insertion", "process": "Steps of this sort occur in a co-reactant's half-cycle of atomic layer deposition. These molecules and this surface are one of many combinations that were calculated for comparison, and need not be a working process.", "equation": "O–Zr(C₅H₅)(NMe₂)₂* + O₃ → O–Zr(C₅H₅)(NMe₂)(NMeCH₂–OOOH)*", "notation": "A star marks what is bound to the surface. The atoms before a grafted atom count the surface's hydrogens that its ligands have taken, and it may be bonded to more. Cp is cyclopentadienyl and NMe₂ is dimethylamido.", "surface": "α-cristobalite SiO₂(101) with 4.9 single silanols per nm², carrying the product of O–H* + ZrCp(NMe₂)₃ → O–Zr(C₅H₅)(NMe₂)₂* + HNMe₂. Its Zr atom is bonded to one O of the face's own", "molecules": ["ZrCp(NMe₂)₃, (cyclopentadienyl)tris(dimethylamido)zirconium", "O₃, ozone"], "series": [{"series": "on several surfaces: first ZrCp(NMe₂)₃ binds at X–H and loses NMe₂ as HNMe₂; and in this step O₃ enters a C–H bond of the grafted group's NMe₂", "what_changes": "the surface", "here": "α-cristobalite SiO₂(101) with 4.9 single silanols per nm²"}, {"series": "on α-cristobalite SiO₂(101) with 4.9 single silanols per nm²: first M(C₅H₅)(NMe₂)₃ binds at O–H and loses NMe₂ as HNMe₂; and in this step O₃ enters a C–H bond of the grafted group's NMe₂", "what_changes": "the central atom M", "here": "Zr"}, {"series": "on α-cristobalite SiO₂(101) with 4.9 single silanols per nm²: first a precursor of Zr binds at O–H and loses NMe₂ as HNMe₂; and in this step O₃ enters a C–H bond of the grafted group's NMe₂", "what_changes": "the rest of the precursor", "here": "ZrCp(NMe₂)₃"}], "method": {"slab": "The slab was cut from the bulk crystal, with two sheets of tetrahedra. Its lowest layers are held at the bulk's places, and their cut bonds are capped with H. Its top was annealed with the learned potential PET-MAD-S 1.6, and r²SCAN+rVV10 then chose among several forms. The cell has r²SCAN+rVV10's own lattice constants. For this record DFT relaxed all but the 40 held atoms of the slab's 140 (ZrSi₃₂C₉H₃₂N₂O₆₄), in a periodic cell of 12.86 by 12.86 Å at 99° (1.63 nm²) that is 27.5 Å high.", "dft": "Plane-wave PAW DFT in our DFT code, with a cutoff of 540 eV (around which the plane waves fade out), the Γ point alone, Gaussian smearing of 0.01 eV and a dipole correction. Each gas is one molecule in a box, at the same cutoff. Structures were converged on r²SCAN+rVV10's own forces, to 0.03 eV/Å unless a doubt says otherwise, by our optimiser, in which a learned potential only chooses the next point. Each energy is then a single point with a search for lower electronic states, magnetic ones included. The values in HSE06-D3(BJ), rev-vdW-DF2 and RPBE are such single points on r²SCAN+rVV10's structures, and not those methods' own minima or saddles. RPBE has no dispersion term, so can put a state that dispersion binds, as it does a large adsorbed molecule, far too high.", "search": "Paths were searched with the potential PET-MAD (PET-MAD-S 1.6, learned from r²SCAN without spin), with D3(BJ) added. From 6 choices of reacting atoms it relaxed 288 poses with the bonds half made, tried to climb from 36 of them to saddles, and drove the bonds from 20 other starts, and found 22 paths, repeats included. The choices were of these sorts: at a CH₃ bonded to one N; at a CH₃ bonded to one N and one Zr. A second learned potential made 178 further searches for saddles and relaxed 200 poses of the adsorbed gas. The path that is given began as the second potential's proposal. 7 of the lowest paths were then tried in DFT. The record gives one that runs downhill from the gas if there is one, and otherwise the lowest, preferring those without side reactions. Each saddle has a negative curvature in DFT, and was followed down on both sides. A lower path, or another reaction altogether, may exist. Any barrier between the gas and the path's start wasn't searched for in DFT.", "clusters": "A value “on a cluster” is the slab's in HSE06-D3(BJ), plus the named method's less HSE06-D3(BJ)'s on C8H20N2O5SiZr, which is cut from each structure around the reacting atoms, with H on its 5 cut bonds. A gas is its own cluster. Those runs are our DFT code's, all-electron and scalar-relativistic, with the functionals in x2c-TZVPPall with added diffuse functions, and with no counterpoise correction. Whatever the cluster leaves out, such as most of a molecule's binding by dispersion, stays the hybrid's.", "zero_point_terms": "They are harmonic, from the vibrations of 8 atoms at and around the reacting bonds, with all the others held. Each is for r²SCAN+rVV10's own states, and needn't suit a method whose value is between others."}, "known_errors": ["This sort of step hasn't been checked against measurements. Where 17 of our saddles' energies from the gas were set against experiments, mostly for small molecules on silicon and metals, r²SCAN+rVV10 was off by 0.38 eV on average (70% of their mean size), and too low in 16. On the same structures the error was 0.30 eV (55%) in rev-vdW-DF2, 0.28 eV (51%) in RPBE.", "In 97 random steps of this kind, searched with one potential, a second search with twice the tries found a path more than 0.1 eV lower, or one with no barrier, in 16, where barriers averaged 0.9 eV. Three slower ones hadn't ended, and neither search can find a mechanism that wasn't among its routes.", "On our structures, mostly of non-metals, VASP's single points repeated 133 of r²SCAN+rVV10's barriers to 0.008 eV on average (1% of their mean size), and 159 reaction energies to 0.012 eV (1%). A finer k-mesh moved such values by under 0.01 eV on average (under 1%), and by 0.17 eV at most.", "Energies are electronic ones, extrapolated to no smearing, with no zero-point, thermal or entropy terms and no spin–orbit coupling. They hold for this slab and coverage, and the slab's size wasn't varied for this case."], "doubts": ["Ozone is partly a diradical, which one determinant describes poorly, so its barriers are less sure than the others'.", "Some of these results are doubtful; see the notes after them."], "reacting_bonds": {"site_and_mechanism": "at a CH₃ bonded to one N", "bonds_to_form": ["C134–O141", "H138–O143"], "bonds_to_break": ["C134–H138"]}, "outcome": "One saddle was found on the path.", "values": [{"quantity": "barrier"}, {"quantity": "saddle's energy from the gas"}, {"quantity": "reverse barrier"}, {"quantity": "adsorption energy, with the surface already a radical", "definition": "The energy of the adsorbed complex less that of the reactants apart. In that state the surface already has unpaired spins, so the gas isn't merely adsorbed. Only places near the reacting sites were searched.", "eV": {"r²SCAN+rVV10": -1.12, "HSE06-D3(BJ)": -0.82, "rev-vdW-DF2": -0.83, "RPBE": -0.06, "ωB97M-V on a cluster": null}, "agreement": "The slab's 3 methods with dispersion agree on the sign, and span 0.30 eV, or 27% of r²SCAN+rVV10's value. RPBE, without dispersion, has the same sign as r²SCAN+rVV10.", "zero_point_term_to_add_eV": {"r²SCAN+rVV10": 0.03}}, {"quantity": "reaction energy", "definition": "The energy of the path's end less that of the reactants apart. It's negative where the step releases energy. The product is the minimum in which this path ends, and may not be the lowest.", "eV": {"r²SCAN+rVV10": -2.71, "HSE06-D3(BJ)": -2.69, "rev-vdW-DF2": -2.38, "RPBE": -1.6, "ωB97M-V on a cluster": null}, "agreement": "The slab's 3 methods with dispersion agree on the sign, and span 0.33 eV, or 12% of r²SCAN+rVV10's value. RPBE, without dispersion, has the same sign as r²SCAN+rVV10.", "zero_point_term_to_add_eV": {"r²SCAN+rVV10": 0.15}}], "notes": ["A separate search over sites and conformers found no product of this equation alone that lies more than 0.05 eV below this path's.", "ωB97M-V on a cluster gave no energy for the arriving gas, the path's start, the saddle and the adsorbed complex. A closed shell or a doublet on the cluster can't stand for the slab's spin."], "states": {"about": "All of these are r²SCAN+rVV10's, unless a key names another method. An atom's number is its place in the cell, and a bonded neighbour is any atom within about 1.3 times the sum of the covalent radii, which at a saddle can be a mere contact. Energies count from the surface before the step, with any arriving gas far away. An imaginary wavenumber is from DFT's curvature along a direction that the optimiser's model gave, so its size is a lower limit. Stiff vibrations are the harmonic ones above 1300 cm⁻¹, of the atoms around the reacting bonds alone. Atoms' moments are Hirshfeld's. A slab's gap and edges are those of the whole thin slab at its k-points, surface states and underside included, so they aren't the material's own. Where a molecule has no bound empty level, its LUMO is a state of its box. The dipole is the whole cell's, and is positive where its positive end is on top.", "in_order": [{"state": "the surface before the step", "is": "a minimum", "lengths_Å": {"C134–H138": 1.09}, "stiff_vibrations_per_cm": [1443, 1483, 1499, 2952, 2994, 3111], "bonded_neighbours_Å": {"C134": "H138 1.09, H140 1.10, H139 1.10, N133 1.44", "H138": "C134 1.09"}, "bader_charges_e": {"C134": 0.41, "H138": -0.01}, "gap_eV": {"r²SCAN+rVV10": 4.06, "HSE06-D3(BJ)": 4.98}, "band_edges_from_the_vacuum_eV": {"r²SCAN+rVV10": {"highest_filled": -5.36, "lowest_empty": -1.3}, "HSE06-D3(BJ)": {"highest_filled": -5.95, "lowest_empty": -0.97}}, "dipole_e_Å": 0.51}, {"state": "the arriving gas", "is": "a molecule of O₃", "bonded_neighbours_Å": {"O141": "O142 1.27", "O143": "O142 1.27"}, "bader_charges_e": {"O141": -0.1, "O143": -0.1}, "moments_muB": {"molecule": 0.0, "O141": 0.34, "O143": -0.34}, "homo_lumo_gap_eV": {"r²SCAN+rVV10": 2.37, "HSE06-D3(BJ)": 4.42}}, {"state": "the adsorbed complex", "is": "a minimum off the path, the lowest that was found with the gas whole, which may lie at another site", "energy_eV": -1.12, "lengths_Å": {"O143–H111": 1.58, "O141–H109": 1.63}, "stiff_vibrations_per_cm": [1389, 1450, 1470, 2958, 3021, 3169], "bonded_neighbours_Å": {"H109": "O106 1.00", "H111": "O108 1.00", "O141": "O142 1.33", "O143": "O142 1.35"}, "bader_charges_e": {"H111": 0.66, "O141": -0.4, "O143": -0.47, "sum over the atoms from the gas": -0.79}, "moments_muB": {"cell": 0.0, "N133": -0.6, "O142": 0.39, "O141": 0.28, "O143": 0.25}, "gap_eV": {"r²SCAN+rVV10": 0.95, "HSE06-D3(BJ)": 2.17}, "dipole_e_Å": 0.71, "other_bonds_since_the_reactants": "O105–Zr112 formed"}, {"state": "the path's start", "is": "a minimum", "energy_eV": -0.66, "lengths_Å": {"C134–O141": 3.43, "H138–O143": 1.58, "C134–H138": 1.15}, "stiff_vibrations_per_cm": [1392, 1446, 1478, 2224, 3006, 3091], "bonded_neighbours_Å": {"C134": "H139 1.09, H140 1.09, H138 1.15, N133 1.40", "H138": "C134 1.15", "O141": "O142 1.32", "O143": "O142 1.30"}, "bader_charges_e": {"C134": 0.37, "H138": 0.18, "O141": -0.35, "O143": -0.27, "sum over the atoms from the gas": -0.53}, "gap_eV": {"r²SCAN+rVV10": 1.47, "HSE06-D3(BJ)": 2.08}, "dipole_e_Å": 0.47}, {"state": "the saddle", "is": "a saddle", "lengths_Å": {"C134–O141": 3.39, "H138–O143": 1.37, "C134–H138": 1.22}, "angles_deg": {"H138–C134–O141": 47, "C134–H138–O143": 162}, "imaginary_wavenumber_per_cm": 300, "stiff_vibrations_per_cm": [1322, 1455, 1486, 1584, 3011, 3108], "bonded_neighbours_Å": {"C134": "H139 1.09, H140 1.09, H138 1.22, N133 1.38", "H138": "C134 1.22", "O141": "O142 1.33", "O143": "O142 1.32"}, "bader_charges_e": {"C134": 0.38, "H138": 0.27, "O141": -0.38, "O143": -0.31, "sum over the atoms from the gas": -0.62}, "gap_eV": {"r²SCAN+rVV10": 1.73, "HSE06-D3(BJ)": 2.41}, "dipole_e_Å": 0.53}, {"state": "the path's end", "is": "a minimum", "energy_eV": -2.71, "lengths_Å": {"C134–O141": 1.47, "H138–O143": 0.99, "C134–H138": 3.75}, "stiff_vibrations_per_cm": [1361, 1473, 1492, 2977, 3098, 3384], "bonded_neighbours_Å": {"C134": "H139 1.09, H140 1.10, N133 1.41, O141 1.47", "H138": "O143 0.99", "O141": "O142 1.43, C134 1.47", "O143": "H138 0.99, O142 1.43"}, "bader_charges_e": {"C134": 0.86, "H138": 0.63, "O141": -0.55, "O143": -0.61, "sum over the atoms from the gas": -1.23}, "gap_eV": {"r²SCAN+rVV10": 3.94, "HSE06-D3(BJ)": 4.9}, "dipole_e_Å": 0.53}]}, "structures": {"about": "Positions in Å of the reacting groups and the atoms that hold them, with the vacuum along +z. The slab is periodic in its plane, so two bonded atoms may be printed a cell apart. The minima and saddles are r²SCAN+rVV10's.", "the saddle": "N133 -0.66 11.63 16.69; C134 -1.02 11.63 18.02; H138 -1.51 10.53 18.25; H139 -0.19 11.67 18.71; H140 -1.83 12.33 18.27; O141 -3.09 9.59 16.28; O142 -1.98 9.07 16.81; O143 -1.93 9.23 18.12", "the path's end": "N133 -0.64 10.97 16.36; C134 -1.43 9.91 16.84; H138 -0.62 6.50 15.52; H139 -0.89 9.31 17.57; H140 -2.39 10.24 17.25; O141 -1.88 9.00 15.78; O142 -0.73 8.36 15.24; O143 -0.41 7.26 16.10"}, "notes_on_the_results": {"doubts": ["The path's start lies 0.46 eV above the adsorbed complex. No path up to it was converged, so a higher saddle may lie there. Or a much easier way may start from that complex.", "In the adsorbed complex the surface's own atoms have moments of 0.9 μB in all, where they had almost none. So an electron has already passed, or a bond has opened, and any value that counts from that state isn't from the unreacted gas.", "Another proposed path, which might be lower, came to nothing in DFT. A fragment took another site first."]}, "run_times": ["search for the lowest product with the learned potential PET-MAD and D3(BJ), 2 runs (143 to 150 atoms): 749 to 1,140 s each on 16 vCPUs (AMD EPYC, Intel Xeon).", "first guesses at the step's saddles with the learned potential PET-MAD and D3(BJ), 2 runs (143 to 150 atoms): 496 to 724 s each on 16 vCPUs (AMD EPYC, Intel Xeon).", "relaxations with a learned potential, and not DFT, 3 runs (140 to 143 atoms): 37 to 50 s each on one shared H100.", "checks of the proposed structures with the learned potential PET-MAD and D3(BJ), 3 runs (143 to 150 atoms): 35 to 336 s each on 8 vCPUs (AMD EPYC).", "r²SCAN+rVV10 relaxation in our DFT code, with the learned potential PET-MAD choosing the steps, 15 runs (112 to 143 atoms): 32 to 643 s each on 16 vCPUs (AMD EPYC, AMD EPYC 9755, Intel Xeon).", "r²SCAN+rVV10 single point in our DFT code, with a search for lower electronic states, 18 runs (112 to 143 atoms): 43 to 266 s each on 16 vCPUs (AMD EPYC, Intel Xeon).", "r²SCAN+rVV10 relaxation of a molecule in our DFT code, with the learned potential PET-MAD choosing the steps (38 atoms): 38 s on 16 vCPUs (AMD EPYC).", "r²SCAN+rVV10 single point of a molecule in our DFT code, with a search for lower electronic states (38 atoms): 39 s on 16 vCPUs (AMD EPYC).", "search for the step's paths with the learned potential PET-MAD and D3(BJ) (143 atoms): 8,832 s on 16 vCPUs (AMD EPYC).", "searches for saddles and their ends with a learned potential, and not DFT, 3 runs (143 atoms): 21 to 345 s each on one shared H100.", "turning groups about their bonds, with no energies: 3 s on 4 vCPUs (AMD EPYC).", "r²SCAN+rVV10 relaxation of a molecule in our DFT code, with the learned potential PET-MAD choosing the steps, 2 runs (3 atoms): 18 to 55 s each on 8 vCPUs (AMD EPYC).", "r²SCAN+rVV10 single point of a molecule in our DFT code, with a search for lower electronic states, 2 runs (3 atoms): 31 to 55 s each on 8 vCPUs (AMD EPYC).", "r²SCAN+rVV10 search for saddles and their ends in our DFT code, with the learned potential PET-MAD choosing the steps, 4 runs (143 atoms): 987 to 22,668 s each on 16 vCPUs (AMD EPYC, Intel Xeon).", "rev-vdW-DF2 single point of a molecule in our DFT code, with a search for lower electronic states (3 atoms): 19 s on 8 vCPUs (AMD EPYC).", "RPBE single point of a molecule in our DFT code, with a search for lower electronic states (3 atoms): 10 s on 8 vCPUs (AMD EPYC).", "HSE06-D3(BJ) single point of a molecule in our DFT code, with a search for lower electronic states (3 atoms): 12 s on 8 vCPUs (AMD EPYC).", "rev-vdW-DF2 single point in our DFT code, with a search for lower electronic states (140 atoms): 88 s on 16 vCPUs (Intel Xeon 6975P-C).", "RPBE single point in our DFT code, with a search for lower electronic states (140 atoms): 44 s on 16 vCPUs (AMD EPYC).", "HSE06-D3(BJ) single point in our DFT code, with a search for lower electronic states (140 atoms): 366 s on 16 vCPUs (AMD EPYC).", "rev-vdW-DF2 single points on 4 structures in our DFT code, with a search for lower electronic states (143 atoms): 323 s on 16 vCPUs (AMD EPYC).", "RPBE single points on 4 structures in our DFT code, with a search for lower electronic states (143 atoms): 422 s on 16 vCPUs (AMD EPYC).", "HSE06-D3(BJ) single points on 4 structures in our DFT code, with a search for lower electronic states (143 atoms): 108 s on one H100.", "r²SCAN+rVV10 force constants by finite differences in our DFT code, 5 runs (140 to 143 atoms): 241 to 2,921 s each on 16 vCPUs (AMD EPYC, Intel Xeon).", "r²SCAN+rVV10 force constants by finite differences in our DFT code (3 atoms): 103 s on 8 vCPUs (AMD EPYC).", "single points of a molecule or a capped cluster in HSE06-D3(BJ), ωB97M-V, r²SCAN+rVV10, in a triple-zeta basis, in our DFT code (34 atoms): 109 s on 8 vCPUs (Intel Xeon).", "single points of a molecule or a capped cluster in HSE06-D3(BJ), ωB97M-V, r²SCAN+rVV10, in a triple-zeta basis, in our DFT code (37 atoms): 66 s on 16 vCPUs (Intel Xeon)."]}